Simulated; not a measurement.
{"material": "amorphous Si₄₂Hf₃₂Ge₂₆ oxide", "nominal_atomic_percent": {"Ge": 8.67, "Hf": 10.67, "O": 66.67, "Si": 14.0}, "how_its_cells_were_made": "The learned potential PET-MAD-S 1.6 cooled 6 melts of about 100 atoms (starting temperature 4200 to 4500 K) at 92 to 99 K/ps, with its pressure corrected to DFT's, to 45% of their starting temperature, and then to 300 K in a few ps. VASP, in r²SCAN+rVV10 without spin, then relaxed each glass's atoms and volume at 0 K. Springs kept the hot anions from pairing. So fast a quench leaves more disorder than a real glass has, and the composition may really crystallise or unmix.", "cell": "Number 5 of 6. One cell's values scatter about the glass's.", "atoms_in_the_cell": {"Ge": 9, "Hf": 11, "O": 68, "Si": 14}, "structure": {"method": "A learned potential's quench, last relaxed in r²SCAN+rVV10 by our DFT code.", "cubic_cell_side_angstrom": 11.357, "positions_angstrom": {"Ge": [[6.36, 8.1, 9.6], [8.93, 11.15, 4.82], [0.16, 2.67, 0.94], [5.49, 1.26, 7.47], [5.05, 5.6, 3.6], [1.86, 8.54, 2.21], [4.13, 9.53, 0.04], [9.22, 4.74, 1.47], [8.91, 0.85, 11.07]], "Hf": [[9.22, 9.15, 9.4], [7.22, 9.59, 0.99], [5.16, 6.43, 6.61], [8.65, 0.73, 7.94], [10.59, 6.15, 5.83], [7.39, 3.82, 5.98], [8.37, 8.5, 6.43], [10.55, 3.27, 6.93], [4.48, 4.07, 0.76], [7.55, 2.06, 2.6], [5.85, 9.02, 4.31]], "O": [[8.84, 7.29, 4.74], [8.64, 0.61, 3.35], [5.86, 5.18, 5.13], [2.03, 11.24, 5.83], [2.1, 4.38, 8.9], [8.98, 5.41, 9.02], [4.99, 11.05, 0.37], [7.81, 1.68, 9.93], [0.02, 5.01, 7.18], [10.16, 7.76, 2.49], [0.65, 8.49, 0.92], [2.46, 7.12, 2.94], [0.24, 0.54, 4.12], [1.31, 9.49, 3.58], [5.27, 1.84, 9.1], [9.37, 4.52, 5.66], [3.26, 3.02, 1.82], [5.7, 1.46, 2.45], [3.25, 9.54, 9.92], [1.1, 1.63, 1.93], [3.28, 9.21, 1.48], [5.88, 2.55, 6.42], [10.32, 7.59, 9.82], [9.17, 10.07, 7.58], [3.39, 5.06, 3.87], [10.67, 10.35, 2.15], [9.26, 9.15, 0.37], [10.17, 9.87, 4.68], [6.65, 6.42, 9.97], [11.12, 2.87, 8.81], [7.34, 9.49, 10.25], [10.22, 1.63, 0.45], [5.59, 4.91, 2.11], [6.8, 3.97, 9.44], [9.55, 11.22, 9.76], [5.73, 2.74, 0.08], [10.84, 4.07, 1.77], [7.74, 8.09, 8.36], [7.59, 10.02, 5.11], [2.43, 1.97, 4.19], [3.76, 5.26, 10.71], [4.31, 9.92, 5.15], [7.5, 3.11, 4.16], [11.34, 5.17, 10.18], [7.82, 0.18, 0.89], [1.22, 3.07, 10.98], [4.99, 8.16, 8.45], [8.21, 3.35, 1.24], [5.81, 10.22, 2.55], [7.64, 8.37, 2.58], [6.37, 7.97, 6.0], [4.13, 0.25, 7.21], [5.27, 7.33, 3.52], [8.55, 5.71, 2.76], [3.47, 6.87, 5.61], [8.55, 2.75, 7.43], [9.38, 0.88, 6.07], [3.37, 0.39, 2.35], [0.63, 2.22, 6.09], [5.52, 8.43, 11.33], [10.02, 7.59, 6.99], [0.95, 6.21, 4.82], [2.66, 7.09, 9.04], [4.37, 5.4, 8.09], [9.25, 5.92, 0.2], [2.89, 9.27, 7.34], [6.86, 0.17, 7.6], [6.99, 5.5, 7.35]], "Si": [[8.75, 7.28, 3.13], [4.92, 0.15, 1.98], [3.37, 8.49, 8.67], [0.75, 3.86, 9.62], [10.5, 8.91, 1.4], [2.57, 1.8, 2.59], [3.36, 10.49, 6.34], [11.33, 10.4, 3.64], [3.21, 5.52, 9.2], [2.49, 6.34, 4.4], [7.37, 5.37, 8.93], [1.35, 1.19, 5.13], [10.01, 6.04, 10.11], [6.39, 2.55, 10.0]]}}, "density": {"method": "The volume that VASP's r²SCAN+rVV10 gave after the learned potential's quench.", "known_error": "It was 4% from the measured density (root mean square) in 45 oxide glasses and dense films.", "g_per_cm3": 4.65}, "thermal_conductivity": {"method": "Calculated by the harmonic theory of Allen and Feldman, in r²SCAN+rVV10 without spin, by our plane-wave PAW DFT code. That relaxed the cell's atoms again at its volume, to 0.003 eV/Å, and found its force constants by perturbation theory, at 500 eV and Γ. They were interpolated to 4×4×4 wavevectors, with the long-ranged forces of the Born charges. A mode's diffusivity sums its couplings to the others by the heat flux, and we gave that sum's delta function a Gaussian's standard deviation of 1.3 meV, which is four spacings of the lower half of the modes. The modes have Bose–Einstein statistics, and the structure is frozen at every temperature. Anharmonicity, the long free paths of sound waves, any electrons' heat and a film's interfaces are left out.", "known_error": "It usually reads low, and it failed its check on films. For about 55 bulk oxide glasses at room temperature, it gave a median 0.8 of the measured value, and 0.65 to 1.1 for eight in ten. About a quarter of those were measured as diffusivities, which we multiplied by our own heat capacities. For 19 oxide and nitride films the median was 0.8 too, but that range was 0.5 to 1.6, and it predicted the changes between one laboratory's films no better than assuming none. In–Zn and In–Ga–Zn oxides read 0.45 to 0.75, and no oxide of Hf or Zr could be checked. Other temperatures are nearly unchecked, and the cold values can be much lower still, as Si₃N₄'s was at 100 K.", "at_300_k_w_per_m_k": 0.582, "along_x_y_and_z_at_300_k_w_per_m_k": [0.549, 0.581, 0.614], "by_temperature_w_per_m_k": {"100 K": 0.337, "150 K": 0.433, "200 K": 0.499, "250 K": 0.546, "300 K": 0.582, "400 K": 0.631, "500 K": 0.661, "600 K": 0.681}}, "dielectric_response": {"method": "Perturbation theory in r²SCAN+rVV10 by our DFT code, on a shifted 2×2×2 mesh, with the ions' part from the harmonic modes at Γ. One soft mode can dominate that part in a cell.", "known_error": "These weren't themselves checked against measurements. In 356 oxide cells both constants were a median 2% above those of a method in VASP, whose static constant erred by about 25% against measured oxides. That one was 1.6 to 1.8 times too high for five of nine films with much La or Zr, and only 0.4 to 0.6 of the four highest measured constants, those of Nb₂O₅, SrTa₂O₆, LaLuO₃ and a bismuth borate.", "electronic_dielectric_constant": 2.84, "static_dielectric_constant": 7.06, "mean_born_charges_e": {"Ge": 3.38, "Hf": 4.37, "O": -1.86, "Si": 3.46}}, "run_times": ["r²SCAN+rVV10 relaxation, perturbation theory with a field and Allen–Feldman sums in our DFT code (102 atoms): 703 s on 16 vCPUs (AMD EPYC)."]}